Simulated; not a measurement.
{"material": "amorphous N₃₈H₃₀B₁₇Si₁₅ at 2.367 g/cm³", "nominal_atomic_percent": {"B": 17.0, "H": 30.0, "N": 38.0, "Si": 15.0}, "how_its_cells_were_made": "Learned potentials (NEPs) cooled 6 melts of about 126 atoms (starting temperature 4000 K) at 8.8 to 140 K/ps, at the stated density. Of several coolings of each, the amorphous one of lowest energy was annealed by the learned potential PET-MAD. The amorphous ones were 1 from NEP89 and 3 from the NEP fitted to PBEsol. VASP, in r²SCAN+rVV10 without spin, then relaxed each glass's atoms at 0 K. Springs hindered gas molecules from forming while it was hot. The density is an input. So fast a quench leaves far more dangling bonds than a real film has, and the composition may really crystallise or unmix.", "cell": "Number 4 of 4. One cell's values scatter about the glass's.", "atoms_in_the_cell": {"B": 22, "H": 38, "N": 48, "Si": 19}, "structure": {"method": "A learned potential's quench, last relaxed in r²SCAN+rVV10 by our DFT code.", "cubic_cell_side_angstrom": 10.131, "positions_angstrom": {"B": [[4.9, 1.63, 6.24], [4.62, 6.2, 9.06], [3.21, 1.58, 1.11], [4.33, 9.91, 7.68], [9.65, 0.06, 2.49], [7.12, 1.12, 3.83], [1.02, 1.5, 4.42], [8.18, 4.26, 1.24], [7.09, 9.64, 2.66], [2.28, 2.94, 9.39], [5.92, 3.1, 4.38], [9.69, 2.78, 2.78], [2.2, 8.56, 8.36], [3.29, 4.17, 2.04], [9.18, 6.32, 8.79], [1.38, 3.98, 7.26], [9.43, 1.0, 6.12], [8.9, 8.0, 3.38], [0.75, 1.57, 0.77], [0.43, 3.81, 4.89], [6.95, 2.92, 6.58], [7.14, 5.07, 5.27]], "H": [[1.86, 0.8, 2.44], [5.83, 7.64, 6.7], [0.61, 9.71, 2.59], [3.43, 6.39, 9.04], [8.98, 2.11, 5.94], [9.16, 8.89, 5.15], [7.85, 7.78, 0.61], [4.09, 3.69, 1.32], [9.35, 9.0, 8.35], [7.54, 0.82, 7.93], [9.96, 8.22, 0.53], [0.72, 9.66, 0.3], [4.47, 5.77, 5.9], [9.39, 4.07, 7.25], [8.74, 1.6, 1.42], [7.63, 8.4, 7.11], [5.89, 7.07, 5.15], [0.28, 2.1, 7.68], [1.17, 0.77, 7.29], [1.48, 8.61, 4.25], [1.94, 6.01, 7.6], [2.75, 8.81, 1.56], [3.27, 7.78, 5.64], [7.7, 1.95, 4.43], [2.38, 8.5, 9.53], [7.59, 9.55, 4.92], [0.63, 9.8, 5.16], [2.77, 9.39, 6.58], [2.78, 5.34, 0.44], [6.09, 9.01, 0.98], [4.17, 5.99, 3.45], [6.91, 1.74, 6.44], [4.23, 9.97, 3.24], [4.85, 7.76, 0.16], [8.54, 0.21, 6.38], [2.68, 0.29, 4.65], [6.0, 10.03, 8.88], [10.03, 5.66, 5.49]], "N": [[7.11, 5.28, 1.29], [2.19, 6.18, 3.95], [7.99, 1.03, 8.82], [2.5, 3.81, 8.19], [4.97, 2.1, 4.82], [0.22, 1.1, 7.41], [0.38, 2.74, 3.94], [9.73, 4.94, 4.85], [0.39, 0.4, 10.04], [7.76, 6.11, 8.93], [7.38, 5.86, 6.41], [4.27, 1.5, 2.11], [5.96, 3.5, 2.96], [3.0, 9.42, 7.57], [9.28, 6.84, 2.63], [5.17, 5.14, 8.27], [6.66, 3.73, 5.43], [3.21, 7.92, 1.73], [4.93, 0.2, 6.42], [8.86, 7.95, 4.89], [4.97, 6.35, 2.95], [3.13, 3.73, 3.4], [1.94, 1.26, 1.55], [4.99, 0.08, 8.93], [2.41, 1.22, 4.35], [1.55, 3.89, 5.81], [6.93, 1.04, 2.44], [3.32, 2.1, 9.87], [9.63, 6.88, 7.54], [8.59, 9.29, 2.69], [6.83, 9.89, 4.34], [2.58, 5.21, 1.43], [6.12, 8.72, 1.95], [4.69, 2.46, 7.43], [5.5, 7.77, 5.76], [0.14, 0.54, 4.97], [3.9, 4.93, 5.93], [7.3, 3.5, 7.82], [5.41, 7.04, 9.86], [9.62, 1.54, 1.93], [1.02, 2.9, 10.09], [7.3, 5.64, 3.97], [4.26, 9.13, 3.84], [6.0, 2.41, 0.05], [10.06, 5.82, 9.92], [8.53, 3.52, 0.06], [9.01, 4.01, 2.41], [0.07, 3.97, 7.85]], "Si": [[3.68, 2.12, 3.64], [6.87, 5.15, 7.88], [2.69, 4.69, 4.75], [4.7, 8.01, 2.59], [2.13, 6.65, 2.2], [10.05, 4.07, 9.59], [4.05, 4.09, 7.43], [8.89, 5.39, 3.45], [1.95, 7.48, 5.08], [7.47, 2.61, 9.28], [1.16, 7.22, 7.26], [9.51, 0.26, 8.74], [6.23, 5.2, 2.75], [4.78, 1.8, 9.1], [8.33, 7.3, 6.44], [5.83, 2.16, 1.78], [5.34, 9.33, 5.12], [7.02, 6.64, 0.23], [0.11, 6.93, 1.15]]}}, "density": {"method": "It's an input.", "g_per_cm3": 2.37}, "pressure": {"method": "The static pressure at that density, in r²SCAN+rVV10 by our DFT code.", "known_error": "It was within 1.5 GPa of VASP's in 19 films. It depends on the quench, and isn't a prediction of a deposited film's stress.", "gpa": 6.5}, "thermal_conductivity": {"method": "Calculated by the harmonic theory of Allen and Feldman, in r²SCAN+rVV10 without spin, by our plane-wave PAW DFT code. That relaxed the cell's atoms again at its volume, to 0.003 eV/Å, and found its force constants by perturbation theory, at 500 eV and the k-point (¼, ¼, ¼). They were interpolated to 4×4×4 wavevectors, with the long-ranged forces of the Born charges. A mode's diffusivity sums its couplings to the others by the heat flux, and we gave that sum's delta function a Gaussian's standard deviation of 2 meV, which is four spacings of the lower half of the modes. The modes have Bose–Einstein statistics, and the structure is frozen at every temperature. Anharmonicity, the long free paths of sound waves, any electrons' heat and a film's interfaces are left out.", "known_error": "It failed its check, and can read far too low. For 17 films of silicon nitride, silicon and carbon at room temperature, it gave a median 0.7 of the measured value, and 0.4 to 1.0 for eight in ten. It told them apart no better than one constant does. Hydrogenated silicon came out at a third of the measured value, and a bulk diamond-like carbon at under a tenth. Three carbon films read 0.8 to 1.5 at room temperature, and 0.4 to 0.9 at 100 K.", "cautions": ["Some of these results are doubtful; see the notes after them."], "at_300_k_w_per_m_k": 0.989, "along_x_y_and_z_at_300_k_w_per_m_k": [0.967, 0.817, 1.18], "by_temperature_w_per_m_k": {"100 K": 0.374, "150 K": 0.585, "200 K": 0.753, "250 K": 0.885, "300 K": 0.989, "400 K": 1.14, "500 K": 1.24, "600 K": 1.3}, "notes_on_the_results": {"cautions": ["In this cell, halving or doubling the Gaussian changes the value at 100 K by 12%."]}}, "dielectric_response": {"method": "Perturbation theory in r²SCAN+rVV10 by our DFT code, on a shifted 2×2×2 mesh, with the ions' part from the harmonic modes at Γ. One soft mode can dominate that part in a cell.", "known_error": "These weren't checked against measurements, and defect levels in a quenched cell's gap can inflate them. In 16 cells the electronic constant was a median 7% above that of a method in VASP, and the static one 11%.", "electronic_dielectric_constant": 3.83, "static_dielectric_constant": 6.43, "mean_born_charges_e": {"B": 1.89, "H": 0.08, "N": -2.09, "Si": 2.93}}, "notes_on_the_results": {"remarks": ["2 of the 6 melts ended with crystallites or stacked layers, and are left out."]}, "run_times": ["r²SCAN+rVV10 relaxation, perturbation theory with a field and Allen–Feldman sums in our DFT code (127 atoms): 700 s on 16 vCPUs (AMD EPYC)."]}